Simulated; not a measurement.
{"formula": "MgPt5P", "space_group": "P4/mmm", "property": "surface energy and work function", "of": {"face": "(1 0 1)", "termination": "half a plane of Pt, with Pt at 0.71 Å and Pt at 1.00 Å beneath it as cut"}, "method": {"name": "r²SCAN on a slab", "program": "dft", "known_error": "In our r²SCAN tests, work functions were 0.2 eV too low on average and up to 0.7 (37 faces of 16 crystals), and five elements' mean surface energies within 21% of measurement; compounds' are untested."}, "notes": ["The surface stress is rough: in our test on one face of a metal, it went from 0.8 to 1.9 N/m with the mesh and the thickness.", "The cut leaves half of one plane on each side, and a face that ends in a whole plane can have very different values.", "The cut breaks 28.8 Pt–Pt (2.76 to 2.89 Å), 12.8 Mg–Pt (2.76 to 2.82 Å) and 6.4 Pt–P (2.43 Å) bonds per nm², for the two new faces together.", "The slab is bare and stoichiometric. A learned potential (PET-OMat) chose its cut and starting positions, from which r²SCAN relaxed it. A reconstruction may have been missed, and no other thickness was tried.", "The values leave out spin–orbit coupling."], "structure": {"cell": {"a": 3.909, "c": 6.96}, "sites": [["Mg", "1a", 0, 0, 0], ["Pt", "1c", 0.5, 0.5, 0], ["Pt", "4i", 0, 0.5, 0.2921], ["P", "1d", 0.5, 0.5, 0.5]], "relaxed_in": "r²SCAN", "starting_structure": "a calculated one from the Materials Project", "slab": {"atoms": 56, "thickness_A": 13.6, "surface_cell": {"a": 7.82, "b": 7.98, "gamma": 90.0}}}, "values": {"surface_energy_J_per_m2": 1.96, "work_function_eV": 4.92, "tensile_surface_stress_averaged_over_directions_N_per_m": 0.5, "outer_atoms_move_out_from_slab_middle_A": {"Pt": -0.25}}, "ground_state": {"method": "r²SCAN", "program": "dft", "energy_above_hull_meV_per_atom": 0, "magnetic_order": "none"}, "notes_on_the_results": {"notes": ["Another cut of this face gives 2.0 J/m², as the mean of its two sides."]}, "run_times": {"this_property": ["The learned potential PET-OMat, first guess at the structure, which DFT may not use (7 atoms): 8 s on 4 vCPUs (Intel Xeon).", "The learned potential PET-OMat, screening and relaxations of candidate slabs, 3 runs (at most 112 atoms): from 34 s (1 face) to 2.2 min (13 faces) on 16 vCPUs, summing to 3.5 min.", "r²SCAN relaxation in a fixed cell, 5 runs (cell with vacuum): from 19 s (28 atoms, 49 k-points, 5 steps) to 2.9 min (56 atoms, 30 k-points, 6 steps) on 16 vCPUs (AMD EPYC), summing to 6.1 min.", "r²SCAN single point, 8 runs: from 16 s (14 atoms, 10×10×10 k-mesh) to 2.4 min (56 atoms, 56 k-points, cell with vacuum) on 16 vCPUs (AMD EPYC), summing to 7.4 min.", "r²SCAN single point, 2 runs (7 atoms): 40 s (1,904 k-points) and 55 s (1,960 k-points) on 4 vCPUs (AMD EPYC).", "Together these used 4.6 vCPU-hours.", "These runs were for 5 cuts of its faces together."]}}